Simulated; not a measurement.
{"formula": "CrMn2Pt9", "space_group": "P4/mmm", "property": "Bader charges", "method": {"name": "r²SCAN, with Bader's analysis of the density", "program": "our DFT code", "known_error": "In our tests on over 100 crystals, our DFT code's and VASP's mean charges of an element differed by 0.01 e in the median, and by about 0.3 e at most, in perchlorates, where our DFT code's match a calculation with all the electrons."}, "notes": ["A Bader charge is not an oxidation state: in a salt it's usually smaller, and in an alloy it also counts how the atoms share the space.", "Our own script averages the atoms' charges, and gives any maximum of the density on a bond between two like atoms of a non-metal or metalloid to those atoms.", "Electrons between the atoms, as in an electride, count as an atom's unless the density has a maximum there.", "The values leave out spin–orbit coupling.", "The remaining notes are on the crystal's structure and ground state.", "r²SCAN puts the magnetic metals Cr, Fe and Co too low in energy beside many of their compounds, so one that has been made can seem unstable, most of all where that element is among its competing phases.", "r²SCAN can give a metal moments that are too large, or that the real one lacks, and can choose the wrong order."], "caution": "The crystal's structure or ground state is in some doubt; see the notes after the results.", "structure": {"cell": {"a": 3.904, "c": 11.712}, "sites": [["Cr", "1a", 0, 0, 0], ["Mn", "2g", 0, 0, 0.3332], ["Pt", "1c", 0.5, 0.5, 0], ["Pt", "2e", 0, 0.5, 0.5], ["Pt", "2h", 0.5, 0.5, 0.3328], ["Pt", "4i", 0, 0.5, 0.1647]], "relaxed_in": "r²SCAN", "starting_structure": "a calculated one from the Alexandria database"}, "values": {"mean_charges_e": {"Cr": 1.21, "Mn": 1.12, "Pt": -0.38}, "mean_basin_volumes_Å3": {"Cr": 9.3, "Mn": 9.6, "Pt": 16.7}}, "ground_state": {"method": "r²SCAN", "program": "our DFT code", "energy_above_hull_meV_per_atom": 3, "magnetic_order": "antiferromagnetic", "kind_of_order_is_decided_in_this_method": false}, "notes_on_the_results": {"notes": ["The remaining notes are on the crystal's structure and ground state.", "The magnetic order is undecided, since the lowest states are too close to rank with confidence."]}, "run_times": {"this_property": ["Our DFT code, r²SCAN single point with Bader charges (24 atoms, 324 k-points, spin-polarised): 63 s on 16 vCPUs (AMD EPYC)."]}}